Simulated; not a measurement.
{"material": "amorphous SiO₂/largely crystalline HfO₂ with an oxide layer of 50% Mg and 50% Tm, at 3.6×10¹⁴ cations/cm²", "family": "thinner and thicker dipole layers between amorphous silica and largely crystalline hafnia", "design": {"dopant": "Mg", "codopant": "Tm", "share": 50, "cations": 4}, "added_cations_1e14_per_cm2": {"Mg": 1.81, "Tm": 1.81}, "method": "Learned potentials made this structure. NEP89 quenched the two films, and PET-MAD relaxed them, and then, with every mass set to 25 u, melted the middle of the stack at 5000 K, held it at 3200 K for 4.5 ps, cooled it to 1400 K in 9 ps and then to 100 K, and relaxed it. r²SCAN in our DFT code at 500 eV (PAW, Γ point, dipole correction) then relaxed it for up to 12 steps, towards 0.12 eV/Å. Atoms tagged 0 stayed where the potentials put them, and those tagged 2 moved as one body. The undoped stacks' and crystalline oxides' values were calculated beforehand in our DFT code, with the same PAW files. A threshold shift is the vacuum step of a blank, which is the same stack with a layer of HfO₂, less this stack's. The learned potential is poor for open 4f shells, so it melted Lu in place of Tm, and only the DFT relaxation tells the two apart. There Tm is trivalent, with its 4f electrons held in the core, so their levels are left out of the gap. The blank's layer has as many cations as this one. What HSE06 adds to the blank is taken from a blank with eight. No cell was tested for whether bonds still join the silica to the hafnia.", "check_against_measurements": "At this dose the method failed its check. With La, Al and Y, mean shifts from the blank were 0.165 V off, where predicting no shift gives 0.166, though the three came out in the measured order. From the stack with no layer, which wasn't the check's zero, they were 0.05 V off. The measured values were interpolated or scaled from other doses, and the other elements and quantities are unchecked at this one. Measured with Mg alone, in other stacks: −0.2 V (Ritzenthaler et al., ICICDT 2015) and −0.5 V (Sato et al., VLSI Symposium 2008), both at unknown doses. No measured shift was compared for Tm.", "limits": "There is no silicon channel, gate metal or fixed charge, and the layer was put at the interface by hand. The potentials have no explicit long-range electrostatics. PET-MAD's energies favour large dipoles more than r²SCAN's do, so it probably exaggerates differences between layers. The slab's free faces can set its gap. The melt's height is fixed by an assumed volume for each oxide, which the added thickness mostly repeats.", "note": "This is one small glass. Its step scatters from glass to glass by 0.6 to 1.2 V, depending on the layer, so only the mean of many is a prediction. A state's shares are as our DFT code divides it among the atoms, and another division would give other shares.", "caution": "Some of these results are doubtful; see the notes after them.", "zero_of_the_shifts": "The blank only adds HfO₂ to HfO₂, which should shift nothing, yet its vacuum step lies 0.21 ± 0.05 V from that of the stack with no layer, for an unknown cause. So the zero of these shifts is unsure by about that much, and those from the blank were mostly more negative than the measured ones.", "threshold_shift_of_all_cells_V": {"mean": -0.26, "standard_error": 0.084, "cells": 127, "mean_from_the_stack_with_no_layer": -0.047}, "r2SCAN": {"vacuum_step_hafnia_less_silica_eV": -1.723, "slab_gap_eV": 4.029, "highest_filled_state_shares": {"Si": 0.01, "O": 0.95, "Hf": 0.03, "Tm": 0.0, "Mg": 0.0}, "lowest_empty_state_shares": {"Si": 0.0, "O": 0.4, "Hf": 0.59, "Tm": 0.0, "Mg": 0.0}, "threshold_shift_V": 0.463, "largest_force_left_eV_per_angstrom": 0.1, "dopants": {"Mg": {"effective_coordination_number": 4.2, "oxygen_bond_angstrom": 2.016, "share_of_its_oxygens_on_Si": 0.44, "share_of_its_oxygens_on_Hf": 0.89}, "Tm": {"effective_coordination_number": 5.68, "oxygen_bond_angstrom": 2.245, "share_of_its_oxygens_on_Si": 0.42, "share_of_its_oxygens_on_Hf": 0.92}}, "Si_O_Si_bridges": 42, "oxygens_on_one_Si": 12, "O_O_bonds": 0}, "structure_from_the_learned_potentials": {"cell_angstrom": [10.5, 10.5, 28.0], "elements": "Si O Si O O O O O O Si O O O O Si Si O Si O Si O O O O Si O Si Si O O Si O O Si Si Si O O O Si O Si O O O Si Si Si Si O O O O O O O O O O O Si Si O O Si O O Si O O O O O O O Hf Hf O O Hf O O O Hf O O Hf O Hf O O Hf O Hf O O Hf Hf O O Hf O O Hf O O O O Hf Hf Hf O O O O O Hf O Hf O O O O O O O O Hf Hf O O O Hf Hf Hf O O O O O O Hf Hf O O Tm Tm Mg O O O Mg O", "tags": "000101000011010100011110011110011111011001010010000110010001110111100011112121111121212121212111112212112121222211122122222112111221221212221222111111111", "positions_angstrom": [[9.522, 5.212, 6.644], [1.116, 10.161, 7.854], [8.882, 2.516, 6.637], [3.013, 9.854, 12.035], [2.77, 6.05, 5.811], [2.152, 1.092, 14.022], [8.828, 3.955, 5.86], [6.67, 3.954, 9.21], [2.35, 8.626, 5.929], [1.227, 9.735, 6.265], [10.474, 2.353, 14.144], [10.486, 6.631, 10.368], [7.623, 1.512, 6.37], [4.24, 8.473, 10.146], [9.323, 7.994, 6.584], [3.229, 4.53, 9.422], [2.025, 3.406, 5.549], [4.542, 7.228, 9.094], [2.175, 1.933, 7.6], [2.92, 9.388, 10.476], [8.483, 1.058, 10.778], [1.714, 4.577, 10.097], [4.669, 0.863, 13.706], [5.944, 7.46, 8.276], [6.15, 8.318, 6.896], [6.231, 9.115, 14.638], [10.344, 4.977, 13.817], [0.076, 8.062, 9.598], [2.844, 0.353, 9.701], [8.635, 5.38, 8.012], [1.447, 2.0, 6.142], [6.424, 7.507, 12.646], [6.107, 2.048, 11.092], [7.05, 8.898, 13.191], [0.224, 5.056, 10.702], [3.257, 0.064, 13.468], [1.71, 0.561, 5.422], [4.162, 3.224, 9.762], [4.242, 6.776, 14.005], [3.375, 7.465, 6.38], [9.518, 6.581, 5.801], [7.268, 1.159, 11.834], [7.717, 8.217, 6.476], [4.193, 5.811, 9.786], [3.365, 7.484, 8.005], [2.111, 4.739, 6.525], [9.57, 8.012, 14.516], [8.258, 4.146, 8.987], [6.875, 0.624, 7.536], [3.033, 4.495, 7.821], [9.944, 7.774, 8.09], [8.66, 8.757, 13.365], [3.648, 3.417, 15.263], [5.924, 9.937, 6.988], [8.842, 2.826, 8.235], [0.18, 1.15, 9.463], [4.935, 7.755, 5.924], [0.576, 4.932, 7.024], [10.242, 9.147, 5.895], [1.602, 8.539, 10.021], [9.249, 0.267, 9.6], [5.699, 2.682, 9.651], [5.98, 1.523, 8.528], [9.637, 9.276, 10.132], [5.646, 6.243, 13.353], [9.316, 4.314, 10.243], [7.679, 2.022, 13.153], [1.67, 0.915, 8.752], [10.326, 1.927, 6.265], [8.086, 10.448, 8.381], [8.818, 4.375, 14.212], [0.276, 8.835, 15.13], [1.128, 8.673, 18.092], [8.293, 8.651, 18.12], [1.356, 4.669, 22.574], [4.511, 8.128, 15.458], [8.362, 6.114, 21.044], [8.402, 7.703, 15.651], [8.975, 3.224, 16.819], [2.983, 7.397, 18.416], [6.332, 3.166, 15.255], [1.392, 1.163, 18.928], [6.605, 2.278, 20.568], [10.17, 2.15, 18.147], [1.35, 2.226, 22.511], [0.976, 4.552, 14.944], [3.105, 3.522, 22.15], [1.416, 6.202, 18.867], [6.606, 3.528, 22.154], [6.218, 0.763, 16.762], [4.86, 9.92, 22.57], [4.878, 1.769, 15.433], [10.103, 7.521, 20.553], [3.049, 2.186, 18.362], [8.369, 1.323, 18.784], [3.395, 8.75, 17.028], [7.492, 9.445, 16.408], [8.798, 2.144, 14.972], [6.61, 10.248, 20.757], [8.362, 9.926, 22.568], [6.412, 1.961, 18.36], [3.11, 4.992, 20.758], [10.17, 6.157, 16.927], [6.682, 7.104, 18.483], [10.106, 10.248, 20.747], [5.728, 4.948, 12.461], [3.104, 2.271, 20.562], [8.528, 0.278, 15.45], [4.86, 0.863, 21.048], [10.11, 8.775, 22.136], [1.357, 0.86, 21.036], [10.098, 2.275, 20.556], [4.795, 1.052, 18.991], [3.142, 1.216, 16.597], [8.424, 6.204, 18.989], [8.358, 2.233, 22.52], [4.86, 6.111, 21.047], [6.552, 5.424, 17.326], [3.111, 8.774, 22.14], [6.62, 7.526, 20.562], [3.113, 7.52, 20.558], [3.112, 10.244, 20.75], [4.854, 4.672, 22.578], [10.072, 6.572, 13.968], [1.583, 3.389, 17.486], [1.359, 7.478, 22.506], [6.78, 10.156, 12.212], [1.587, 2.535, 15.291], [10.053, 7.479, 18.389], [8.369, 7.482, 22.519], [6.609, 4.999, 20.765], [0.316, 4.74, 12.292], [8.357, 0.867, 21.042], [1.359, 6.106, 21.04], [4.98, 4.785, 16.15], [4.852, 2.229, 22.524], [0.347, 1.25, 16.509], [4.865, 7.479, 22.517], [8.359, 4.677, 22.575], [10.108, 4.993, 20.754], [4.79, 6.579, 19.006], [6.615, 8.776, 22.146], [10.105, 3.522, 22.146], [1.36, 9.92, 22.561], [3.442, 6.08, 16.734], [1.62, 9.855, 16.318], [8.346, 5.402, 16.128], [6.934, 3.846, 13.404], [4.928, 3.244, 17.649], [6.333, 5.802, 14.841], [5.913, 8.212, 16.998], [1.413, 5.277, 16.824], [3.23, 9.393, 14.614]]}, "structure_after_r2SCAN": {"cell_angstrom": [10.5, 10.5, 28.0], "elements": "Si O Si O O O O O O Si O O O O Si Si O Si O Si O O O O Si O Si Si O O Si O O Si Si Si O O O Si O Si O O O Si Si Si Si O O O O O O O O O O O Si Si O O Si O O Si O O O O O O O Hf Hf O O Hf O O O Hf O O Hf O Hf O O Hf O Hf O O Hf Hf O O Hf O O Hf O O O O Hf Hf Hf O O O O O Hf O Hf O O O O O O O O Hf Hf O O O Hf Hf Hf O O O O O O Hf Hf O O Tm Tm Mg O O O Mg O", "tags": "000101000011010100011110011110011111011001010010000110010001110111100011112121111121212121212111112212112121222211122122222112111221221212221222111111111", "positions_angstrom": [[9.522, 5.212, 6.644], [1.116, 10.161, 7.854], [8.882, 2.516, 6.637], [2.885, 9.776, 11.941], [2.77, 6.05, 5.811], [2.007, 1.046, 13.86], [8.828, 3.955, 5.86], [6.67, 3.954, 9.21], [2.35, 8.626, 5.929], [1.227, 9.735, 6.265], [10.385, 2.362, 13.875], [10.461, 6.627, 10.363], [7.623, 1.512, 6.37], [4.246, 8.477, 10.124], [9.323, 7.994, 6.584], [3.225, 4.536, 9.416], [2.025, 3.406, 5.549], [4.542, 7.228, 9.094], [2.175, 1.933, 7.6], [2.896, 9.354, 10.387], [8.46, 1.041, 10.761], [1.707, 4.587, 10.068], [4.532, 0.84, 13.523], [5.944, 7.46, 8.276], [6.15, 8.318, 6.896], [6.038, 9.026, 14.428], [10.172, 4.901, 13.694], [0.058, 8.052, 9.589], [2.868, 0.333, 9.651], [8.635, 5.38, 8.012], [1.447, 2.0, 6.142], [6.253, 7.439, 12.404], [6.089, 2.072, 11.076], [6.868, 8.818, 12.992], [0.217, 5.054, 10.661], [3.125, 0.032, 13.325], [1.71, 0.561, 5.422], [4.149, 3.221, 9.741], [4.085, 6.674, 13.803], [3.375, 7.465, 6.38], [9.518, 6.581, 5.801], [7.196, 1.078, 11.757], [7.717, 8.217, 6.476], [4.187, 5.814, 9.786], [3.365, 7.484, 8.005], [2.111, 4.739, 6.525], [9.383, 7.963, 14.343], [8.258, 4.146, 8.987], [6.875, 0.624, 7.536], [3.033, 4.495, 7.821], [9.944, 7.774, 8.09], [8.476, 8.679, 13.177], [3.427, 3.4, 15.024], [5.924, 9.937, 6.988], [8.842, 2.826, 8.235], [0.183, 1.148, 9.468], [4.935, 7.755, 5.924], [0.576, 4.932, 7.024], [10.242, 9.147, 5.895], [1.6, 8.498, 9.927], [9.251, 0.26, 9.593], [5.686, 2.695, 9.629], [5.98, 1.523, 8.528], [9.643, 9.275, 10.133], [5.51, 6.18, 13.149], [9.307, 4.307, 10.235], [7.573, 1.862, 13.126], [1.67, 0.915, 8.752], [10.326, 1.927, 6.265], [8.086, 10.448, 8.381], [8.654, 4.252, 14.04], [0.145, 8.769, 14.872], [0.891, 8.629, 17.83], [8.053, 8.626, 17.942], [1.132, 4.635, 22.322], [4.298, 8.035, 15.277], [8.138, 6.08, 20.792], [8.239, 7.704, 15.511], [8.746, 3.192, 16.64], [2.761, 7.379, 18.174], [6.063, 3.187, 15.056], [1.172, 1.107, 18.665], [6.381, 2.244, 20.316], [9.965, 2.149, 17.952], [1.126, 2.191, 22.26], [0.788, 4.529, 14.842], [2.881, 3.487, 21.899], [1.198, 6.171, 18.634], [6.382, 3.494, 21.903], [6.026, 0.75, 16.538], [4.636, 9.885, 22.319], [4.672, 1.746, 15.248], [9.879, 7.487, 20.302], [2.848, 2.165, 18.148], [8.152, 1.302, 18.557], [3.21, 8.766, 16.856], [7.269, 9.417, 16.218], [8.79, 2.026, 14.836], [6.386, 10.214, 20.506], [8.138, 9.892, 22.317], [6.208, 1.973, 18.116], [2.886, 4.958, 20.507], [9.954, 6.111, 16.721], [6.444, 7.031, 18.246], [9.882, 10.213, 20.495], [5.608, 4.857, 12.301], [2.88, 2.237, 20.311], [8.396, 0.159, 15.272], [4.636, 0.828, 20.797], [9.885, 8.741, 21.885], [1.133, 0.825, 20.784], [9.874, 2.241, 20.305], [4.595, 1.042, 18.746], [2.909, 1.208, 16.379], [8.202, 6.143, 18.735], [8.134, 2.199, 22.268], [4.636, 6.076, 20.796], [6.318, 5.343, 17.114], [2.887, 8.739, 21.889], [6.396, 7.492, 20.31], [2.889, 7.485, 20.306], [2.887, 10.21, 20.498], [4.63, 4.637, 22.327], [9.789, 6.472, 13.843], [1.374, 3.374, 17.333], [1.135, 7.444, 22.255], [6.631, 10.083, 12.01], [1.454, 2.539, 15.082], [9.807, 7.456, 18.14], [8.145, 7.448, 22.267], [6.384, 4.964, 20.513], [0.308, 4.714, 12.235], [8.133, 0.832, 20.79], [1.134, 6.071, 20.788], [4.784, 4.768, 15.869], [4.628, 2.194, 22.273], [0.08, 1.294, 16.239], [4.64, 7.445, 22.265], [8.135, 4.642, 22.324], [9.884, 4.958, 20.503], [4.558, 6.524, 18.771], [6.39, 8.742, 21.895], [9.881, 3.488, 21.895], [1.136, 9.885, 22.31], [3.25, 6.119, 16.475], [1.438, 9.848, 16.096], [8.136, 5.352, 15.907], [6.794, 3.699, 13.208], [4.674, 3.207, 17.391], [6.204, 5.814, 14.647], [5.698, 8.153, 16.783], [1.201, 5.262, 16.674], [3.088, 9.373, 14.472]]}, "notes_on_the_results": {"known_limit": "Where our DFT code holds a lanthanide's 4f shell in the core, it uses pslibrary's PAW files with an added f projector. That projector was set by agreement with VASP, so a repeat in VASP isn't wholly independent. "}, "run_times": ["melt and quench of 2 cells with the learned potential PET-MAD, 64 runs (153 atoms): 1,889 to 3,567 s each on 4 vCPUs (AMD EPYC, Intel Xeon).", "r²SCAN relaxation in our DFT code, 128 runs (153 atoms): 100 to 646 s each on 16 vCPUs (AMD EPYC, Intel Xeon).", "HSE06 single point in our DFT code, 4 runs (153 atoms): 414 to 759 s each on 16 vCPUs (AMD EPYC)."]}